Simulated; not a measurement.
{"formula": "InN", "space_group": "P6_3mc", "property": "a dopant's or impurity's charge states, levels and formation energy", "of": {"defect": "interstitial Ru"}, "series": ["Guests between the atoms in InN (P6_3mc)", "Ru between the atoms in different crystals"], "results": {"r²SCAN": {"method": {"name": "r²SCAN supercell at one k-point, searched from several starting structures in PBEsol, corrected for its size, and set against HSE06's band edges, with the energies of the states that are stable or nearly so from a larger supercell of 140 atoms at four k-points", "program": "VASP 6.6.1 for the supercells and the alignment of the band edges, and our DFT code for the host's permittivities, gap in HSE06 and competing phases, with our own scripts for the search, the relaxations and the size correction", "known_error": "As it's run here, against 10 measured levels of interstitials (all in Si or Ge), this method was 0.08 eV off on average, or 7% of the gap (18% at worst), where guessing mid-gap is 27% off. Any that it didn't find in the gap (2) count as at its edge. That passed our mark. As it's run here, against 33 measured levels of 4d and 5d metals on a site (21 in Si or Ge), this method was 0.18 eV off on average, or 14% of the gap (35% at worst), and mostly too high, where guessing mid-gap is 26% off. Any that it didn't find in the gap (5) count as at its edge. That passed our mark. For impurities of all sorts it missed our pass mark in Ge, since it lacked over a fifth of the levels and it often mistook the change from one guest to another: 29 levels were 24% of the gap off on average, and mostly too high. The tests of the method as it's run here weren't blind: the calculation, and our rules for which values count, were refined after results on those cases had been seen, though nothing was fitted to them. Formation energies were checked only for 8 interstitial 3d metals in Si, and were 0.43 eV (16%) from measured ones on average, and mostly too low.", "formation_energies": "They are VASP's, all lowered by 0.22 eV, which is our DFT code's difference from it on single points at a charge of +3, each with its own elements. That is because VASP's PAW files here are lighter."}, "values": {"host_band_gap_in_HSE06_eV": 0.68, "stable_charges": [4, 3, 2, 1, 0], "further_charges_may_be_stable": true, "transition_levels": [{"charges": "+4/+3", "above_valence_band_eV": 0.04, "below_conduction_band_eV": 0.64}, {"charges": "+3/+2", "below_conduction_band_eV": 0.24}, {"charges": "+2/+1", "rests_on": "a hydrogen-like model with r²SCAN's band mass", "above_valence_band_eV": 0.66, "below_conduction_band_eV": 0.02, "kind": "shallow donor"}, {"charges": "+1/0", "rests_on": "a hydrogen-like model with r²SCAN's band mass", "above_valence_band_eV": 0.67, "kind": "shallow donor"}], "formation_energy_with_fermi_level_at_valence_band_top_eV": {"+4": 2.75, "+3": 2.79, "+2": 3.23, "+1": 3.89, "0": 4.56}, "formation_energy_with_fermi_level_in_mid_gap_eV": 3.81, "growth_for_these_energies": {"chemical_potentials_from_elements_at_0_K_eV": {"Ru": -0.97}, "in_equilibrium_with": ["elemental In", "solid RuIn₃ from the Materials Project"]}, "unpaired_electrons": {"+4": 2, "+3": 1, "+2": 0}, "capture_of_a_carrier": {"check_of_the_relaxation_energy": {"method": "r²SCAN in VASP, on its own structures, corrected for each cell's size", "in_the_first_supercell_at_one_k_point_eV": 0.43, "in_140_atoms_with_four_k_points_eV": 0.39}, "charge_before": 2, "captures": "hole", "relaxation_energy_eV": 0.43, "huang_rhys_factor": null, "classical_barrier_to_nonradiative_capture_eV": 0.0, "emission_peak_if_radiative_eV": null, "emission_width_at_300_K_eV": null}}, "bader_charges": {"method": "Bader's partition of r²SCAN's density in our DFT code, on VASP's structures and spins, in units of e. They are usually much smaller than formal charges.", "by_the_cell's_charge": {"+4": {"guest": 0.92, "nearest_neighbours": [{"element": "N", "count": 3, "mean_charge": -1.27, "in_the_perfect_crystal": -1.55}]}, "+3": {"guest": 0.69, "nearest_neighbours": [{"element": "N", "count": 3, "mean_charge": -1.33, "in_the_perfect_crystal": -1.55}]}, "+2": {"guest": 0.62, "nearest_neighbours": [{"element": "In", "count": 3, "mean_charge": 1.53, "in_the_perfect_crystal": 1.55}, {"element": "N", "count": 6, "mean_charge": -1.5, "in_the_perfect_crystal": -1.55}]}}}, "second_code": {"method": "Our DFT code repeated the stable states in r²SCAN as single points on VASP's structures and spins, with its own PAW files and its own energies of the elements. It then searched each for a lower electronic state, with the spin free and the atoms held. The structures, the band edges, any change in a larger supercell and any hydrogen-like estimate are taken from the first calculation, so those aren't checked.", "levels_above_valence_band": {"(+4/+3)": {"VASP_eV": 0.04, "dft_eV": 0.06, "difference_as_percent_of_the_gap": 3.2}, "(+3/+2)": {"dft_eV": 0.54, "difference_as_percent_of_the_gap": 14.2}}, "formation_energy_from_the_elements_in_mid_gap": {"VASP_eV": 3.06, "dft_eV": 2.83, "difference_as_percent": -7.3}, "search_by_charge": {"+4": "It found no state more than 0.05 eV lower.", "+3": "It found no state more than 0.05 eV lower.", "+2": "It found no state more than 0.05 eV lower."}}}, "HSE06": {"method": {"name": "HSE06 supercell at one k-point, with the atoms relaxed from where r²SCAN left them after a search in PBEsol, and corrected for its size, with r²SCAN's changes of energy in a larger supercell of 140 atoms at four k-points", "program": "Our DFT code, after the semilocal runs in VASP 6.6.1, with our own scripts for the search, the relaxations and the size correction", "known_error": "As it's run here, against 9 measured levels of interstitials (all in Si or Ge), this method was 0.13 eV off on average, or 12% of the gap (28% at worst), where guessing mid-gap is 26% off. Any that it didn't find in the gap (2) count as at its edge. That missed our pass mark, since it lacked over a fifth of the levels. It gave no value for 1 more. As it's run here, against 33 measured levels of 4d and 5d metals on a site (21 in Si or Ge), this method was 0.12 eV off on average, or 10% of the gap (32% at worst), and mostly too high, where guessing mid-gap is 26% off. Any that it didn't find in the gap (6) count as at its edge. That passed our mark. For impurities of all sorts it missed our pass mark in Ge, since it lacked over a fifth of the levels and it often mistook the change from one guest to another: 30 levels were 24% of the gap off on average, and mostly too high. The tests of the method as it's run here weren't blind: the calculation, and our rules for which values count, were refined after results on those cases had been seen, though nothing was fitted to them."}, "values": {"host_band_gap_eV": 0.68, "stable_charges": [3, 2, 1, 0], "further_charges_may_be_stable": true, "transition_levels": [{"charges": "+3/+2", "above_valence_band_eV": 0.36, "below_conduction_band_eV": 0.32}, {"charges": "+2/+1", "rests_on": "a hydrogen-like model with r²SCAN's band mass", "above_valence_band_eV": 0.66, "below_conduction_band_eV": 0.02, "kind": "shallow donor"}, {"charges": "+1/0", "rests_on": "a hydrogen-like model with r²SCAN's band mass", "above_valence_band_eV": 0.68, "below_conduction_band_eV": 0.0, "kind": "shallow donor"}], "capture_of_a_carrier": {"check_of_the_relaxation_energy": {"method": "r²SCAN in VASP, on its own structures, corrected for each cell's size", "in_the_first_supercell_at_one_k_point_eV": 0.43, "in_140_atoms_with_four_k_points_eV": 0.39}, "charge_before": 2, "captures": "hole", "zero_phonon_line_eV": 0.36, "relaxation_energy_eV": 0.66, "huang_rhys_factor": null, "classical_barrier_to_nonradiative_capture_eV": 0.03, "emission_peak_if_radiative_eV": null, "emission_width_at_300_K_eV": null}}}, "DD-RSH-CAM": {"method": {"name": "DD-RSH-CAM supercell at one k-point, with the atoms relaxed from where r²SCAN left them after a search in PBEsol, and corrected for its size, with r²SCAN's changes of energy in a larger supercell of 140 atoms at four k-points", "program": "Our DFT code, after the semilocal runs in VASP 6.6.1, with our own scripts for the search, the relaxations and the size correction", "known_error": "As it's run here, against 9 measured levels of interstitials (all in Si or Ge), this method was 0.23 eV off on average, or 20% of the gap (54% at worst), and mostly too high, where guessing mid-gap is 26% off. Any that it didn't find in the gap (2) count as at its edge. That missed our pass mark, since it lacked over a fifth of the levels. It gave no value for 1 more. As it's run here, against 31 measured levels of 4d and 5d metals on a site (21 in Si or Ge), this method was 0.17 eV off on average, or 13% of the gap (32% at worst), and mostly too high, where guessing mid-gap is 25% off. Any that it didn't find in the gap (6) count as at its edge. That passed our mark. It gave no value for 2 more. For impurities of all sorts it missed our pass mark in Ge, since it lacked over a fifth of the levels and it often mistook the change from one guest to another: 30 levels were 23% of the gap off on average, and mostly too high. The tests of the method as it's run here weren't blind: the calculation, and our rules for which values count, were refined after results on those cases had been seen, though nothing was fitted to them."}, "values": {"host_band_gap_eV": 0.68, "stable_charges": [4, 3, 2, 1, 0], "further_charges_may_be_stable": true, "transition_levels": [{"charges": "+4/+3", "above_valence_band_eV": 0.13, "below_conduction_band_eV": 0.56}, {"charges": "+3/+2", "above_valence_band_eV": 0.41, "below_conduction_band_eV": 0.27}, {"charges": "+2/+1", "rests_on": "a hydrogen-like model with r²SCAN's band mass", "above_valence_band_eV": 0.66, "below_conduction_band_eV": 0.02, "kind": "shallow donor"}, {"charges": "+1/0", "rests_on": "a hydrogen-like model with r²SCAN's band mass", "above_valence_band_eV": 0.68, "below_conduction_band_eV": 0.0, "kind": "shallow donor"}], "capture_of_a_carrier": {"check_of_the_relaxation_energy": {"method": "r²SCAN in VASP, on its own structures, corrected for each cell's size", "in_the_first_supercell_at_one_k_point_eV": 0.43, "in_140_atoms_with_four_k_points_eV": 0.39}, "charge_before": 2, "captures": "hole", "zero_phonon_line_eV": 0.41, "relaxation_energy_eV": 0.56, "huang_rhys_factor": null, "classical_barrier_to_nonradiative_capture_eV": 0.01, "emission_peak_if_radiative_eV": null, "emission_width_at_300_K_eV": null}}}}, "formation_energy_from_the_elements_in_mid_gap": {"about": "The guest comes from its element at 0 K, and any atom that it replaces returns to its own, so no compound limits their chemical potentials. The Fermi level is in the middle of HSE06's gap, and each method has its own lowest charge there. The elements have r²SCAN's structures and magnetic orders in each method, but for weak moments and moves worth under 0.05 eV, and any change that r²SCAN found in a larger supercell is added in each. Unless it's noted otherwise, the r²SCAN and rev-vdW-DF2 values are VASP's, shifted by our DFT code's difference from it on single points in r²SCAN. The HSE06 value comes from the same code and supercells as its levels, with no dispersion forces. The rev-vdW-DF2 value comes from single points in VASP on r²SCAN's structures and spins, at each charge within 0.5 eV of the lowest in r²SCAN. HSE06's and rev-vdW-DF2's formation energies haven't been checked against measurements. HSE06's value rests on elemental Ru, and a hybrid is poorly suited to a metal with partly filled d bands. The shift of VASP's values is 0.22 eV downwards.", "r²SCAN": {"program": "VASP, shifted towards our DFT code", "charge": 3, "energy_eV": 2.83}, "HSE06": {"program": "our DFT code", "charge": 3, "energy_eV": 2.71, "by_charge_with_fermi_level_at_valence_band_top_eV": {"+3": 1.69, "+2": 2.05}}, "rev-vdW-DF2": {"program": "VASP, shifted towards our DFT code", "charge": 3, "energy_eV": 3.05}, "agreement": {"on_the_sign": "they agree", "spread_eV": 0.34, "spread_as_percent_of_the_mean_size": 12}}, "explaining_quantities": {"about": "These are for the first supercell, and the charges that came out stable, except those whose energy is only an estimate. Each functional relaxes from the last one's structure, and stops once it's predicted to gain under 8 meV more (16 in r²SCAN, after its first step), so distances may be a few hundredths of an Å off its own minimum, or still the last one's. One k-point can split bonds that should be equal, by as much as 6% for a soft centre in a narrow gap, and so a splitting of that size doesn't show a real distortion. A guest's move off its site may be false too. Orbitals are Kohn–Sham ones at the supercell's one k-point, which misses the band edges, and count from that functional's own valence-band top with no correction for the cell's charge, so they aren't transition levels. The nearest atoms needn't all be bonded.", "host_band_edges_on_r²SCAN's_structure_with_the_mean_potentials_aligned": {"r²SCAN": {"valence_band_top_eV": 0.0, "conduction_band_bottom_eV": 0.08}, "HSE06": {"valence_band_top_eV": -0.49, "conduction_band_bottom_eV": 0.19}}, "host_static_permittivity_in_HSE06_principal_values": [12.0, 12.0, 13.5], "r²SCAN": {"moments_and_shares": "within VASP's atomic spheres", "by_charge": {"+4": {"nearest_atoms_Å": {"N": [1.9, 1.9, 1.9], "In": [2.72]}, "the_cell's_moment_μB": 2, "moment_on_the_guest_μB": 1.18, "highest_filled_orbital": {"eV": -0.21, "percent_on_the_guest": 1}, "lowest_empty_orbital": {"eV": 0.61, "percent_on_the_guest": 64}}, "+3": {"nearest_atoms_Å": {"N": [1.88, 1.92, 2.03], "In": [2.6]}, "largest_move_of_a_host_atom_Å": 0.47, "the_cell's_moment_μB": 1, "moment_on_the_guest_μB": 0.66, "highest_filled_orbital": {"eV": 0.15, "percent_on_the_guest": 62}, "lowest_empty_orbital": {"eV": 0.98, "percent_on_the_guest": 28}}, "+2": {"nearest_atoms_Å": {"N": [2.3, 2.31, 2.31, 2.43, 2.44, 2.44], "In": [2.54, 2.54, 2.54]}, "largest_move_of_a_host_atom_Å": 0.33, "the_cell's_moment_μB": 0, "highest_filled_orbital": {"eV": 0.37, "percent_on_the_guest": 72}, "lowest_empty_orbital": {"eV": 1.24, "percent_on_the_guest": 4}}}}, "HSE06": {"moments_and_shares": "Hirshfeld's and Voronoi's, in our DFT code", "by_charge": {"+3": {"nearest_atoms_Å": {"N": [1.86, 1.89, 2.01], "In": [2.59]}, "largest_move_of_a_host_atom_Å": 0.48, "the_cell's_moment_μB": 1, "moment_on_the_guest_μB": 0.65, "highest_filled_orbital": {"eV": -0.12, "percent_on_the_guest": 41}, "lowest_empty_orbital": {"eV": 1.64, "percent_on_the_guest": 11}}, "+2": {"nearest_atoms_Å": {"N": [2.3, 2.3, 2.31, 2.44, 2.44, 2.44], "In": [2.52, 2.53, 2.53]}, "largest_move_of_a_host_atom_Å": 0.32, "the_cell's_moment_μB": 0, "highest_filled_orbital": {"eV": 0.06, "percent_on_the_guest": 46}, "lowest_empty_orbital": {"eV": 1.86, "percent_on_the_guest": 2}}}}, "DD-RSH-CAM": {"moments_and_shares": "Hirshfeld's and Voronoi's, in our DFT code", "by_charge": {"+4": {"nearest_atoms_Å": {"N": [1.85, 1.86, 1.86], "In": [2.7]}, "largest_move_of_a_host_atom_Å": 0.43, "the_cell's_moment_μB": 2, "moment_on_the_guest_μB": 1.24, "highest_filled_orbital": {"eV": -0.28, "percent_on_the_guest": 1}, "lowest_empty_orbital": {"eV": 1.74, "percent_on_the_guest": 10}}, "+3": {"nearest_atoms_Å": {"N": [1.85, 1.88, 2.0], "In": [2.6]}, "largest_move_of_a_host_atom_Å": 0.47, "the_cell's_moment_μB": 1, "moment_on_the_guest_μB": 0.7, "highest_filled_orbital": {"eV": -0.15, "percent_on_the_guest": 35}, "lowest_empty_orbital": {"eV": 1.84, "percent_on_the_guest": 8}}, "+2": {"nearest_atoms_Å": {"N": [2.29, 2.3, 2.3, 2.43, 2.44, 2.44], "In": [2.53, 2.53, 2.53]}, "largest_move_of_a_host_atom_Å": 0.32, "the_cell's_moment_μB": 0, "highest_filled_orbital": {"eV": -0.11, "percent_on_the_guest": 36}, "lowest_empty_orbital": {"eV": 2.03, "percent_on_the_guest": 1}}}}}, "structure": {"host": {"relaxed_in": "r²SCAN", "relaxed_by": "our DFT code", "cell": {"a": 3.547, "c": 5.722}, "sites": [["In", "2b", "1/3", "2/3", 0], ["N", "2b", "1/3", "2/3", 0.3794]], "starting_structure": "a measured one from the Crystallography Open Database"}, "defect_in_r²SCAN": {"supercell_vectors_Å": [[10.642, 0.0, 0.0], [5.321, 9.217, 0.0], [0.0, 0.0, 11.444]], "the_16_nearest_atoms_from_the_guest_by_charge_Å": {"+4": [["N", -0.01, -1.87, 0.33], ["N", 1.63, 0.94, 0.31], ["N", -1.63, 0.93, 0.31], ["In", -2.04, -1.17, 1.36], ["In", -0.01, 2.35, 1.37], ["In", 2.04, -1.18, 1.37], ["In", 1.79, 1.03, -2.07], ["In", -0.02, -2.09, -2.05], ["In", -1.81, 1.02, -2.06], ["N", -0.02, 2.06, -2.52], ["N", 1.78, -1.05, -2.52], ["N", -1.82, -1.06, -2.53], ["N", 1.78, -1.04, 3.41], ["N", -1.81, -1.04, 3.4], ["N", -0.01, 2.07, 3.41], ["N", -0.01, 4.14, 0.35]], "+3": [["N", -1.69, 0.82, 0.17], ["N", 1.71, 0.84, 0.2], ["N", 0.01, -2.02, 0.2], ["In", 0.07, 2.23, 1.32], ["In", -1.95, -1.34, 1.24], ["In", 1.99, -1.33, 1.23], ["In", -1.76, 0.88, -2.15], ["In", 1.8, 0.88, -2.12], ["In", 0.01, -2.2, -2.05], ["N", 0.02, 1.94, -2.66], ["N", 1.81, -1.19, -2.63], ["N", -1.78, -1.19, -2.64], ["N", 0.02, 1.95, 3.36], ["N", -1.78, -1.18, 3.3], ["N", 1.81, -1.18, 3.29], ["N", 0.02, 4.0, 0.26]], "+2": [["N", -1.7, -0.98, 1.21], ["N", 1.7, -0.97, 1.23], ["N", 0.01, 1.96, 1.22], ["N", 0.0, -1.95, -1.45], ["N", 1.7, 0.98, -1.44], ["N", -1.7, 0.98, -1.45], ["In", 2.02, -1.16, -1.01], ["In", -2.02, -1.16, -1.03], ["In", 0.0, 2.33, -1.02], ["In", -1.82, 1.06, 2.05], ["In", 0.0, -2.11, 2.05], ["In", 1.84, 1.06, 2.06], ["In", 0.0, -4.08, -0.85], ["In", -3.54, 2.05, -0.85], ["In", 3.55, 2.05, -0.84], ["In", 1.76, 1.02, -3.68]]}}}, "notes": {"on all the methods": ["Charges from +4 to 0 were calculated, in a supercell of 72 atoms whose images lie 10.6 Å apart. There, at one mean-value k-point, away from Γ, VASP relaxed 75 defect structures with PBEsol, and then, with r²SCAN, the best at each charge that the defect held. A relaxation stops, often at its first step in the second functional, once it is predicted to gain under 4 meV more in the first or 8 meV in the second (16 after its first step), and that gain is counted. One that runs out of steps may have up to 50 meV left. The size correction (after Kumagai and Oba) uses a static permittivity of 12.0 to 13.5 by axis, from our DFT code's perturbation theory with HSE06. That permittivity may not be converged. Of the structures in PBEsol, 36 began from random places, at charges of +4, +3 and +2. Where PBEsol left other forms near the best there, the lowest few were relaxed in r²SCAN too. Last, eight in PBEsol began from the best structure of a nearby charge. That stage, with its finds carried to nearby charges, lowered the first supercell's own state by 0.07 eV at +3. Since the first supercell's size can decide between close structures, two more of them, at a charge of +4, were relaxed in r²SCAN in a larger one too. So was one that came of relaxing a winner's structure at a nearby charge in the first supercell, at a charge of +2. For the charge +4 such a structure lies 0.11 eV (16% of HSE06's gap) below the earlier choice there, and 0.07 eV below it in the first supercell. It takes that one's place in both cells. A structure that was replaced didn't go on to the hybrids, in which it could be the lower.", "Only its likeliest places and some random ones were calculated, so a lower one may have been missed.", "A guest that takes a host atom's site, and leaves that atom between the others, can count as this defect too, but the search often misses such forms. The values aren't compared with those of the two as separate defects, which may cost less.", "With so narrow a gap in r²SCAN the bands are far from parabolic, so the band mass is rough, and so is a shallow level's depth.", "Only the nearest neighbours are listed, so longer bonds may be left out.", "Every value leaves out spin–orbit coupling.", "The host was relaxed with its symmetry kept. On a coarser k-mesh that both codes took, VASP's gap with the supercell's PAW files differs from our DFT code's in HSE06 by −0.010 eV (−1.4%), and in DD-RSH-CAM by +0.002 eV (+0.3%).", "DD-RSH-CAM's share of exact exchange comes from the electronic permittivity in HSE06, since r²SCAN nearly closes the gap, and wasn't made self-consistent. Fitted to the screening in the random-phase approximation on r²SCAN's bands, its inverse range is 1.35 Å⁻¹.", "The search can still miss a lower structure. In 91 settled defects of a random sample, twelve further random starting structures at each charge that they held lowered the least energy at some Fermi level by over 0.1 eV in 11, in r²SCAN's first supercell. The median of those falls was 0.4 eV (17% of the gap), and the largest 1.9 eV. Counting unstable charges too, 27 of 424 states fell by over 0.1 eV. This record's values include no such further random structures.", "At a charge of +3, the stage with random starts replaced the search's earlier state, for a gain of under 0.5 eV. That earlier state didn't go on to any larger supercell or hybrid, where it could be the lower. ", "To scale any error here, 0.1 eV is 15% of this crystal's gap in HSE06. The tests and other runs of ours that the methods' notes cite mostly used earlier builds of the programs."], "on r²SCAN": ["Aligned by the mean electrostatic potential, HSE06's valence-band top lies 0.49 eV below r²SCAN's, and its conduction-band bottom 0.11 eV above r²SCAN's, whose gap is 0.08 eV with the supercell's settings. Unless it is said below, a deep level stays put while those edges move, so its depth changes by that edge's shift.", "With r²SCAN, VASP also relaxed the states that are stable or nearly so in a larger supercell, of 140 atoms whose images lie 13.6 Å apart, and corrected them likewise. That changed their energies by −0.32 eV at +4, −0.23 eV at +3 and −0.21 eV at +2. In that cell they and the perfect crystal were last relaxed with four k-points in place of one, which by itself changed their energies by up to 0.02 eV. The results include those changes, while the structures and the relaxation that follows a capture are the first cell's. Any other charge takes the change of the nearest one that was repeated, or of that one's earlier structure where the larger cell chose another. Counting from the valence-band top, and with the structures that the larger cell chose, the first cell alone gave (+3/+2) at 0.42 eV; (+2/+1) shallow, about 0.021 eV from the conduction-band bottom by a hydrogen-like model; (+1/0) shallow, under 0.01 eV from the conduction-band bottom by a hydrogen-like model. A still larger cell might move the formation energy by up to as much again, either way.", "The level (+2/+1) is shallow: no deeper state of its electron was found by a search that began in PBEsol, and a hydrogen-like model with a calculated band mass of 0.062 free-electron masses binds it by roughly 0.021 eV. The level (+1/0) is shallow: no deeper state of its electron was found by a search that began in PBEsol, and a hydrogen-like model with a calculated band mass of 0.062 free-electron masses binds it by under 0.01 eV.", "At a charge of +2, it has 6 N at 2.30 to 2.44 Å and 3 In at 2.54 Å. At a charge of +3, with one unpaired electron and 69% of the atoms' spin on one Ru, it has 3 N at 1.88 to 2.03 Å. At a charge of +4, with two unpaired electrons and 67% of the atoms' spin on one Ru, it has 3 N at 1.90 Å.", "By these energies the crystal can't form from N₂ at 1000 K and 1 bar (−1.03 eV for N), so the growth that needs the least of that gas is taken, whether or not it is the best. From its element at 0 K, whatever else that would form, it costs 0.98 eV less.", "At a charge of +2 the defect can capture a hole from the valence-band top, which frees 0.44 eV. The atoms then move, by 13.4 amu^½ Å in mass-weighted distance, and give 0.43 eV to phonons, so the emission peaks at 0.01 eV. By the forces that set off that motion, the phonons' mean energy is 31 meV. That makes the band 0.27 eV wide at half its height in the cold, and 0.37 eV at 300 K. The two states' parabolas cross 0.00 eV up, which is the classical barrier to capture without light. Any error in HSE06's gap passes into these energies. Stiff modes rule the phonons' mean energy, and far softer ones the atoms' motion, so that Huang–Rhys factor can't be trusted. This isn't the light of a transition within Ru's own d or f shells, which wasn't calculated. By these energies so much of what the capture frees goes to phonons that it would hardly give light, so its peak and width are only for information. In our tests of an earlier version of this method in GaN, emission peaks were 0.15 to 0.9 eV too low, or 4 to 26% of its gap.", "Where Ru has a partly filled d or f shell, its levels are less sure, since r²SCAN misplaces such a shell. No run was made at a negative charge, since the search stops where PBEsol shows no level of the defect's own for more electrons, so such a state isn't ruled out. That near the valence-band top, and at so high a charge, (+4/+3) may not lie in the gap at all, given the error of the correction for the cell's size.", "The size correction reaches 3.1 eV in the first supercell, so the energy at a charge of +4 and +3 is less sure. The level (+4/+3) lies inside r²SCAN's own valence band, and would leave the gap if it moved with that edge to HSE06's. The level (+3/+2) lies inside r²SCAN's own valence band, and would leave the gap if it moved with that edge to HSE06's.", "The chemical potentials rest on energies at 0 K in r²SCAN, by our DFT code, of the elements, the host and any competing phases, each relaxed within its symmetry and searched for lower magnetic states in small cells. Those phases were picked from lists of known and predicted crystals by earlier calculations and learned potentials' estimates, so one may have been missed. Unmeasured cells that seem to be only the host with a little of the guest weren't counted."], "on HSE06": ["Our DFT code then relaxed the perfect cell and eight of the defect's structures in HSE06, on the same lattice. The perfect cell's atoms hardly moved. The valence-band top and the gap of 0.68 eV are HSE06's by our DFT code for the crystal's own cell, whose atoms were relaxed likewise, but on a k-mesh and with its symmetry kept. That hardly changed the gap.", "At each structure's end our DFT code searched for a lower electronic state, with the net spin free. The atoms were held in that search, so it can miss a state that is lower only once they have moved. For the states that count it found none more than 0.03 eV lower.", "With r²SCAN, VASP also relaxed the states that are stable or nearly so in a larger supercell, of 140 atoms whose images lie 13.6 Å apart, and corrected them likewise. That changed their energies by −0.32 eV at +4, −0.23 eV at +3 and −0.21 eV at +2. In that cell they and the perfect crystal were last relaxed with four k-points in place of one, which by itself changed their energies by up to 0.02 eV. HSE06 wasn't run in that cell, and its energies at those charges are given the same changes. Any other charge takes the change of the nearest one that was repeated, or of that one's earlier structure where the larger cell chose another.", "As the Fermi level rises through the gap, the defect's charge goes from +3 to +2, then +1, then 0. (+3/+2) lies 0.36 eV above the valence-band top and 0.32 eV below the conduction-band bottom. (+2/+1) is shallow: no deeper state of its electron was found, and a hydrogen-like model with a calculated band mass of 0.062 free-electron masses binds it by roughly 0.021 eV. (+1/0) is shallow: no deeper state of its electron was found, and a hydrogen-like model with a calculated band mass of 0.062 free-electron masses binds it by under 0.01 eV. No negative state was found to be stable in the gap.", "Counting from the valence-band top, the study from r²SCAN's energies, in the same gap, has (+4/+3) at 0.04 eV; (+3/+2) at 0.44 eV; (+2/+1) shallow, about 0.021 eV from the conduction-band bottom by a hydrogen-like model; (+1/0) shallow, under 0.01 eV from the conduction-band bottom by a hydrogen-like model.", "At a charge of +2, it has 6 N at 2.30 to 2.44 Å and 3 In at 2.53 Å. At a charge of +3, with one unpaired electron and 62% of the atoms' spin on one Ru, it has 3 N at 1.86 to 2.01 Å.", "The defect's own relaxation in HSE06 gained 0.06 eV at +4, 0.04 eV at +3, 0.01 eV at +2, 0.03 eV at +1 and 0.01 eV at 0.", "At a charge of +2 the defect can capture a hole from the valence-band top, which frees 0.36 eV. The atoms then move, by 13.5 amu^½ Å in mass-weighted distance, and give 0.66 eV to phonons, which is more than that, so it gives off no light. By the forces that set off that motion, the phonons' mean energy is 37 meV. The two states' parabolas cross 0.03 eV up, which is the classical barrier to capture without light. Any error in HSE06's gap passes into these energies. Stiff modes rule the phonons' mean energy, and far softer ones the atoms' motion, so that Huang–Rhys factor can't be trusted. This isn't the light of a transition within Ru's own d or f shells, which wasn't calculated. This hybrid's light, as it's calculated here, wasn't checked against measurement.", "Where Ru has a partly filled d or f shell, its levels are less sure, since its starting structures and spins come from semilocal functionals, and a hybrid too can misplace such a shell. No run was made at a negative charge, since the search stops where PBEsol shows no level of the defect's own for more electrons, so such a state isn't ruled out.", "A shallow level's depth isn't the hybrid's own, since the model takes the mass and permittivity that the study in r²SCAN used."], "on DD-RSH-CAM": ["Our DFT code then relaxed the perfect cell and eight of the defect's structures in DD-RSH-CAM, on the same lattice. The perfect cell's atoms hardly moved. The valence-band top and the gap of 0.68 eV are DD-RSH-CAM's by our DFT code for the crystal's own cell, whose atoms were relaxed likewise, but on a k-mesh and with its symmetry kept. That hardly changed the gap. DD-RSH-CAM's share of exact exchange falls from 100% at short range to 14% at long range, which is the inverse of the crystal's electronic permittivity, and is half way between at 0.4 Å.", "At each structure's end our DFT code searched for a lower electronic state, with the net spin free. The atoms were held in that search, so it can miss a state that is lower only once they have moved. For the states that count it found none more than 0.03 eV lower.", "With r²SCAN, VASP also relaxed the states that are stable or nearly so in a larger supercell, of 140 atoms whose images lie 13.6 Å apart, and corrected them likewise. That changed their energies by −0.32 eV at +4, −0.23 eV at +3 and −0.21 eV at +2. In that cell they and the perfect crystal were last relaxed with four k-points in place of one, which by itself changed their energies by up to 0.02 eV. DD-RSH-CAM wasn't run in that cell, and its energies at those charges are given the same changes. Any other charge takes the change of the nearest one that was repeated, or of that one's earlier structure where the larger cell chose another.", "As the Fermi level rises through the gap, the defect's charge goes from +4 to +3, then +2, then +1, then 0. (+4/+3) lies 0.13 eV above the valence-band top and 0.56 eV below the conduction-band bottom. (+3/+2) lies 0.41 eV above the valence-band top and 0.27 eV below the conduction-band bottom. (+2/+1) is shallow: no deeper state of its electron was found, and a hydrogen-like model with a calculated band mass of 0.062 free-electron masses binds it by roughly 0.021 eV. (+1/0) is shallow: no deeper state of its electron was found, and a hydrogen-like model with a calculated band mass of 0.062 free-electron masses binds it by under 0.01 eV. No negative state was found to be stable in the gap.", "Counting from the valence-band top, the study from r²SCAN's energies, in HSE06's gap of 0.7 eV, has (+4/+3) at 0.04 eV; (+3/+2) at 0.44 eV; (+2/+1) shallow, about 0.021 eV from the conduction-band bottom by a hydrogen-like model; (+1/0) shallow, under 0.01 eV from the conduction-band bottom by a hydrogen-like model. That puts (+4/+3) 0.64 eV and (+3/+2) 0.23 eV below HSE06's conduction-band bottom.", "At a charge of +2, it has 6 N at 2.29 to 2.44 Å and 3 In at 2.53 Å. At a charge of +3, with one unpaired electron and 63% of the atoms' spin on one Ru, it has 3 N at 1.85 to 2.00 Å. At a charge of +4, with two unpaired electrons and 59% of the atoms' spin on one Ru, it has 3 N at 1.86 Å.", "The defect's own relaxation in DD-RSH-CAM gained 0.08 eV at +4, 0.05 eV at +3, 0.01 eV at +2, 0.03 eV at +1 and 0.02 eV at 0.", "At a charge of +2 the defect can capture a hole from the valence-band top, which frees 0.41 eV. The atoms then move, by 13.4 amu^½ Å in mass-weighted distance, and give 0.56 eV to phonons, which is more than that, so it gives off no light. Of that relaxation, 0.03 eV is the correction for the cell's size, mostly for the ions' polarisation beyond it. The motion and its forces are only those within the cell. By the forces that set off that motion, the phonons' mean energy is 42 meV. The two states' parabolas cross 0.01 eV up, which is the classical barrier to capture without light. Any error in DD-RSH-CAM's gap passes into these energies. Stiff modes rule the phonons' mean energy, and far softer ones the atoms' motion, so that Huang–Rhys factor can't be trusted. This isn't the light of a transition within Ru's own d or f shells, which wasn't calculated. This hybrid's light, as it's calculated here, wasn't checked against measurement.", "Where Ru has a partly filled d or f shell, its levels are less sure, since its starting structures and spins come from semilocal functionals, and a hybrid too can misplace such a shell. No run was made at a negative charge, since the search stops where PBEsol shows no level of the defect's own for more electrons, so such a state isn't ruled out. That near the valence-band top, and at so high a charge, (+4/+3) may not lie in the gap at all, given the error of the correction for the cell's size.", "A shallow level's depth isn't the hybrid's own, since the model takes the mass and permittivity that the study in r²SCAN used."]}, "run_times": ["HSE06 single point, with a search for lower states, in our DFT code, 2 runs (72 to 73 atoms): 283 to 1,279 s each on 8 vCPUs (AMD EPYC).", "HSE06 relaxation, with a search for lower states, in our DFT code, 10 runs (72 to 73 atoms): 118 to 2,147 s each on 8 vCPUs (AMD EPYC, Intel Xeon).", "HSE06 band edges of the host in our DFT code (4 atoms): 7 s on 16 vCPUs (AMD EPYC).", "HSE06 relaxation of the host's own cell in our DFT code (4 atoms): 11 s on 8 vCPUs (AMD EPYC).", "DD-RSH-CAM single point, with a search for lower states, in our DFT code, 2 runs (72 to 73 atoms): 389 to 2,794 s each on 8 vCPUs (AMD EPYC).", "DD-RSH-CAM relaxation, with a search for lower states, in our DFT code, 10 runs (72 to 73 atoms): 257 to 4,006 s each on 8 vCPUs (AMD EPYC, Intel Xeon).", "DD-RSH-CAM band edges of the host in our DFT code, 2 runs (4 atoms): 10 to 19 s each on 16 vCPUs (AMD EPYC, Intel Xeon).", "DD-RSH-CAM relaxation of the host's own cell in our DFT code (4 atoms): 12 s on 8 vCPUs (AMD EPYC).", "HSE06 single point of a reference in our DFT code (2 atoms): 31 s on 8 vCPUs (AMD EPYC).", "r²SCAN single point, with a search for lower states, in our DFT code, 4 runs (72 to 73 atoms): 39 to 267 s each on 8 vCPUs (AMD EPYC, Intel Xeon).", "r²SCAN single point of a reference in our DFT code (2 atoms): 7 s on 8 vCPUs (AMD EPYC)."]}